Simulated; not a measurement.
{"formula": "TaSeBr", "space_group": "C2/m", "property": "relaxed structure and formation energy", "method": {"name": "r²SCAN+rVV10", "program": "dft", "known_error": "On layered crystals in our tests, it missed measured formation enthalpies by 0.08 eV per atom and volumes by 1.9% on average. Its competing phases and elements may have used any of our builds. Put on one zero, their energies agreed within 0.13 meV per atom in nine of ten, but about one magnetic run in fifty ended in another state."}, "notes": ["A learned potential took the relaxation's first steps, and DFT finished it. No distortion of lower symmetry was looked for, except any that an order of spins or orbitals brings, so the crystal may be unstable against one.", "The values with spin–orbit coupling rest on a further run, with no atom moved. All the others leave it out.", "The hull is built from a list of measured and predicted phases of these elements, in the same method. Most of those were relaxed by a learned potential and then loosely by DFT, which in a few left the potential's cell as it was.", "In our tests the cohesive energies of 22 transition metals missed by 0.4 eV per atom on average, and a compound carries its elements' errors in proportion.", "The states at the Fermi level are averaged over about 0.1 eV.", "The formation energy is relative to bcc Ta, trigonal Se and solid Br₂.", "Our list of phases has no other structure of this formula, so none was compared."], "structure": {"cell": {"a": 14.409, "b": 3.397, "c": 6.243, "beta": 112.96}, "sites": [["Ta", "4i", 0.2452, 0, 0.3128], ["Se", "4i", 0.3928, 0, 0.7112], ["Br", "4i", 0.1418, 0, 0.8219]], "relaxed_in": "r²SCAN+rVV10", "before_relaxation": {"source": "a guess, made by putting other elements into another crystal's structure, and relaxing or resizing it with learned potentials", "space_group": "C2/m", "cell": {"a": 15.138, "b": 3.509, "c": 6.287, "beta": 113.15}, "sites": [["Ta", "4i", 0.2446, 0, 0.316], ["Se", "4i", 0.3822, 0, 0.7137], ["Br", "4i", 0.1483, 0, 0.8197]]}}, "values": {"formation_energy_eV_per_atom": -0.951, "energy_above_hull_meV_per_atom": 18, "cohesive_energy_eV_per_atom": 5.13, "band_gap_eV": 0.0, "states_at_fermi_level_per_eV_per_atom": 0.3, "unenhanced_sommerfeld_coefficient_mJ_per_K2_per_mol_of_atoms": 0.71, "density_g_per_cm3": 8.02, "volume_Å3_per_atom": 23.45, "magnetic_order": "none", "formation_energy_with_spin_orbit_eV_per_atom": -0.946, "band_gap_with_spin_orbit_eV": 0.0, "states_at_fermi_level_with_spin_orbit_per_eV_per_atom": 0.28, "dimensions_of_bonding": 2, "is_polar": false, "nearest_neighbours_Å": {"Ta–Se": 2.57, "Ta–Br": 2.7}, "neighbours": {"Ta": "3 Se at 2.57 Å, 3 Br (2 at 2.70 and 1 at 2.84 Å) and 4 Ta (2 at 2.85 and 2 at 3.40 Å) [TaSe₃Br₃ octahedron, angles 78 to 113°]", "Se": "3 Ta at 2.57 Å", "Br": "3 Ta (2 at 2.70 and 1 at 2.84 Å)"}, "lowest_mixture_of_other_formulas": [{"formula": "Ta7Se12", "space_group": "C2/m", "share_of_atoms": 0.517, "formation_energy_eV_per_atom": -0.915, "structure_is_by_analogy": true}, {"formula": "Ta3Br7", "space_group": "Cmce", "share_of_atoms": 0.408, "formation_energy_eV_per_atom": -1.021, "structure_is_from": "the Materials Project"}, {"formula": "Ta3SeBr7", "space_group": "Cm", "share_of_atoms": 0.075, "formation_energy_eV_per_atom": -1.052, "structure_is_by_analogy": true}], "energy_above_that_mixture_meV_per_atom": 18}, "notes_on_the_results": {"notes": ["Through its 3 Se and 3 Br, Ta shares edges with 6 Ta.", "The strongest bonds, judged by their lengths, form layers, and the shortest contact between those is Se–Se at 3.72 Å.", "No lower state came from starting with parallel or opposed spins. The first, coarse run had moments, which died in the relaxation."]}, "run_times": {"relaxation_and_ground_state": ["The learned potential PET-MAD, first guess at the structure, which DFT may not use (6 atoms): 13 s on 4 vCPUs (AMD EPYC).", "r²SCAN+rVV10 single point, 4 runs (6 atoms): from 14 s (60 k-points, spin-polarised) to 20 s (288 k-points, light settings) on 4 vCPUs (Intel Xeon), summing to 66 s.", "r²SCAN+rVV10 single point, 8 runs (spin-polarised, light settings): from 7 s (12 atoms, 144 k-points) to 14 s (6 atoms, 288 k-points) on 16 vCPUs, summing to 91 s.", "r²SCAN+rVV10 relaxation, 3 runs (6 atoms): from 30 s (648 k-points, 8 steps) to 41 s (288 k-points, spin-polarised, 11 steps) on 16 vCPUs (Intel Xeon), summing to 1.8 min.", "r²SCAN+rVV10 single point with band energies (6 atoms, 405 k-points, bands at 414 k-points): 13 s on 16 vCPUs (Intel Xeon).", "r²SCAN+rVV10 single point with density of states (6 atoms, 135 k-points, 1,080-point k-mesh for the density of states): 16 s on 16 vCPUs (Intel Xeon).", "r²SCAN+rVV10+SOC single point with density of states (6 atoms, 135 k-points, 1,080-point k-mesh for the density of states): 39 s on 16 vCPUs (Intel Xeon).", "Together these used 76 vCPU-minutes."]}}